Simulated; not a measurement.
{"formula": "Sb3TeS6", "space_group": "P2_1/m", "property": "relaxed structure and formation energy", "method": {"name": "r²SCAN+rVV10", "program": "dft", "known_error": "On crystals of molecules or chains in our tests, it missed measured formation enthalpies by 0.07 eV per atom and volumes by 3% on average. Its competing phases and elements may have used any of our builds. Put on one zero, their energies agreed within 0.13 meV per atom in nine of ten, but about one magnetic run in fifty ended in another state."}, "notes": ["The values with spin–orbit coupling rest on a further run, with no atom moved. All the others leave it out.", "The hull is built from a list of measured and predicted phases of these elements, in the same method. Most of those were relaxed by a learned potential and then loosely by DFT, which in a few left the potential's cell as it was.", "The states at the Fermi level are averaged over about 0.1 eV.", "A label such as Sb1 counts that element's sites, in the structure's order.", "The formation energy is relative to rhombohedral Sb, trigonal Te and orthorhombic S₈.", "Our list of phases has no other structure of this formula, so none was compared."], "caution": "Some of these results are doubtful; see the notes after them.", "values": {"formation_energy_eV_per_atom": -0.137, "energy_above_hull_meV_per_atom": 102, "cohesive_energy_eV_per_atom": 3.07, "band_gap_eV": 0.0, "states_at_fermi_level_per_eV_per_atom": 0.05, "unenhanced_sommerfeld_coefficient_mJ_per_K2_per_mol_of_atoms": 0.11, "density_g_per_cm3": 4.29, "volume_Å3_per_atom": 26.55, "magnetic_order": "none", "formation_energy_with_spin_orbit_eV_per_atom": -0.13, "band_gap_with_spin_orbit_eV": 0.0, "states_at_fermi_level_with_spin_orbit_per_eV_per_atom": 0.05, "dimensions_of_bonding": 1, "is_polar": false, "nearest_neighbours_Å": {"Te–S": 2.42, "Sb–S": 2.45}, "neighbours": {"Sb1": "7 S (3 at 2.50 to 2.57 and 4 at 3.31 to 3.43 Å) [SbS₃ trigonal pyramid]", "Sb2": "6 S (1 at 2.45, 4 at 2.75 to 2.79 and 1 at 3.24 Å)", "Sb3": "6 S at 2.48 to 3.10 Å", "Te": "3 S (1 at 2.42 and 2 at 2.46 Å) [distorted TeS₃ trigonal pyramid]", "S1": "2 Te at 2.46 Å (113° apart) and 2 Sb at 3.31 Å", "S2": "3 Sb (1 at 2.50 and 2 at 2.77 Å)", "S3": "3 Sb (1 at 2.45 and 2 at 2.75 Å)", "S4": "4 Sb (1 at 2.48, 2 at 2.80 and 1 at 3.24 Å)", "S5": "1 Te at 2.42 Å and 2 Sb at 2.79 Å", "S6": "3 Sb (2 at 2.57 and 1 at 3.10 Å, the nearest two 106° apart)"}, "shortest_distances_of_other_pairs_Å": {"Sb–Te": 3.73, "Sb–Sb": 3.78}, "lowest_mixture_of_other_formulas": [{"formula": "Sb2S3", "space_group": "Pnma", "share_of_atoms": 0.75, "formation_energy_eV_per_atom": -0.319, "structure_is_from": "the Materials Project"}, {"formula": "S", "share_of_atoms": 0.15}, {"formula": "Te", "share_of_atoms": 0.1}], "energy_above_that_mixture_meV_per_atom": 102}, "structure": {"cell": {"a": 12.329, "b": 4.098, "c": 11.532, "beta": 114.3}, "sites": [["Sb", "2e", 0.0634, 0.25, 0.3544], ["Sb", "2e", 0.4018, 0.25, 0.8579], ["Sb", "2e", 0.6397, 0.25, 0.5379], ["Te", "2e", 0.8431, 0.25, 0.016], ["S", "2e", 0.0443, 0.25, 0.8927], ["S", "2e", 0.2386, 0.25, 0.2982], ["S", "2e", 0.4353, 0.25, 0.0828], ["S", "2e", 0.4885, 0.25, 0.6277], ["S", "2e", 0.762, 0.25, 0.1745], ["S", "2e", 0.8737, 0.25, 0.4983]], "relaxed_in": "r²SCAN+rVV10", "before_relaxation": {"source": "a calculated one from the Alexandria database", "space_group": "P2_1/m", "cell": {"a": 11.957, "b": 4.124, "c": 12.336, "beta": 106.37}, "sites": [["Sb", "2e", 0.0709, 0.25, 0.3674], ["Sb", "2e", 0.427, 0.25, 0.8691], ["Sb", "2e", 0.6386, 0.25, 0.5411], ["Te", "2e", 0.8525, 0.25, 0.0448], ["S", "2e", 0.037, 0.25, 0.8829], ["S", "2e", 0.2569, 0.25, 0.3131], ["S", "2e", 0.4126, 0.25, 0.067], ["S", "2e", 0.4594, 0.25, 0.6128], ["S", "2e", 0.7436, 0.25, 0.1842], ["S", "2e", 0.8777, 0.25, 0.5025]]}}, "notes_on_the_results": {"notes": ["DFT reaches this structure both by itself and after a learned potential has taken the relaxation's first steps. Its relaxation looked for no distortion of lower symmetry, except any that an order of spins or orbitals brings. A separate calculation of its harmonic phonons, in the same method, gave an imaginary mode. That may mean that the crystal would distort at 0 K, but in a metal or a magnet it can also be only an error of that calculation. These values are for the structure as given.", "Through its 7 S, Sb1 shares a face with 1 Te, edges with 6 Sb, and corners with 3 Sb and 2 Te. Through its 6 S, Sb2 shares edges with 4 Sb, and corners with 5 Sb (Sb–S–Sb 106 to 154°) and 2 Te. Through its 6 S, Sb3 shares edges with 6 Sb, and corners with 4 Sb (Sb–S–Sb 106 to 161°). Through its 3 S, Te shares a face with 1 Sb, and corners with 4 Sb and 2 Te (Te–S–Te 113°).", "The strongest bonds, judged by their lengths, form chains, and the shortest contact between those is Sb–S at 3.24 Å.", "No moments survive from a start with parallel spins."]}, "run_times": {"relaxation_and_ground_state": ["The learned potential PET-MAD, first guess at the structure, which DFT may not use (20 atoms): 17 s on 4 vCPUs (AMD EPYC).", "r²SCAN+rVV10 single point, 4 runs (20 atoms): from 7 s (18 k-points, spin-polarised) to 14 s (70 k-points, spin-polarised, light settings) on 16 vCPUs (AMD EPYC), summing to 38 s.", "r²SCAN+rVV10 relaxation, 5 runs (20 atoms): from 10 s (36 k-points, 2 steps) to 82 s (84 k-points, 20 steps) on 16 vCPUs (AMD EPYC), summing to 2.6 min.", "r²SCAN+rVV10 single point with band energies (20 atoms, 90 k-points, bands at 140 k-points): 25 s on 16 vCPUs (AMD EPYC).", "r²SCAN+rVV10 single point with density of states (20 atoms, 48 k-points, 384-point k-mesh for the density of states): 22 s on 16 vCPUs (AMD EPYC).", "r²SCAN+rVV10+SOC single point with density of states (20 atoms, 48 k-points, 384-point k-mesh for the density of states): 75 s on 16 vCPUs (AMD EPYC).", "Together these used 85 vCPU-minutes."]}}